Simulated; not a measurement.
{"formula": "K2VSe3", "space_group": "P-1", "property": "orbital make-up of the electronic states", "method": {"name": "r²SCAN+rVV10, with Löwdin's projections of the states", "program": "our DFT code", "known_error": "In our tests on 61 crystals, our DFT code and VASP agreed within 0.05 eV on a centre and 1 point on a share nine times in ten, but another choice of orbitals often changes a share by 10 to 60% of itself, and typically moves a centre by 0.1 eV, or by 0.3 for an early metal's d and 0.7 for a metal's p."}, "notes": ["Our DFT code projects the states on free atoms' orbitals, made orthogonal by Löwdin's method, and our own script averages over energy, so counts and shares are approximate.", "A shell's centre is the mean energy of the middle 80% of its filled states, over all its element's atoms, and its marks are the means around their 10% and 90% points. Its count includes its share of the bonds, so a formally empty shell has one too.", "Energies are from the valence-band top, and states are counted down to −17 eV. A shell may have gaps between its marks, so its centre is a mean and needn't be a level. Weight in a distant band can pull a mark far out, and the centre too.", "The shares of the highest filled and the lowest empty state are means over any states that are degenerate with them. Those within 0.3 eV can differ, since a flatter band nearby can outweigh that state.", "The rest of the states lies in shells that aren't named, such as most elements' outer s, or in no orbital, as between the atoms. Most metals' empty p shells aren't projected on, so their neighbours' counts and shares take in part of that weight.", "These states are calculated without spin–orbit coupling, which would split Se 4p.", "The remaining notes are on the crystal's structure and ground state.", "Without a U, the gap in r²SCAN+rVV10 of a compound with moments on an open d shell can be several times too narrow.", "r²SCAN+rVV10 can choose the wrong magnetic order, or give one to a crystal that really has none."], "structure": {"cell": {"a": 6.907, "b": 7.275, "c": 8.442, "alpha": 73.62, "beta": 69.58, "gamma": 67.15}, "sites": [["K", "2i", 0.0879, 0.1886, 0.1395], ["K", "2i", 0.3556, 0.5471, 0.3106], ["V", "2i", 0.373, 0.0521, 0.6718], ["Se", "2i", 0.151, 0.3691, 0.722], ["Se", "2i", 0.2743, 0.9336, 0.4866], ["Se", "2i", 0.3889, 0.8196, 0.9153]], "relaxed_in": "r²SCAN+rVV10", "starting_structure": "a calculated one from the Open Quantum Materials Database"}, "values": {"filled_shells": {"K 3p": {"electrons_per_atom": 6.0, "centre_eV": -13.87, "lower_mark_eV": -14.0, "upper_mark_eV": -13.7}, "V 3d": {"electrons_per_atom": 3.8, "centre_eV": -2.2, "lower_mark_eV": -4.6, "upper_mark_eV": -0.1}, "Se 4p": {"electrons_per_atom": 4.8, "centre_eV": -2.38, "lower_mark_eV": -3.6, "upper_mark_eV": -1.1}}, "shares_within_0.3_eV_of_the_valence_band_top_percent": {"V 3d": 79, "Se 4p": 15, "the rest": 6}, "shares_within_0.3_eV_of_the_conduction_band_bottom_percent": {"V 3d": 72, "Se 4p": 24, "the rest": 4}, "shares_of_the_highest_filled_state_percent": {"V 3d": 78, "Se 4p": 15, "the rest": 7}, "shares_of_the_lowest_empty_state_percent": {"V 3d": 73, "Se 4p": 22, "the rest": 5}}, "ground_state": {"method": "r²SCAN+rVV10", "program": "our DFT code", "energy_above_hull_meV_per_atom": 11, "magnetic_order": "antiferromagnetic"}, "notes_on_the_results": {"notes": ["The highest energy at which K 3p holds most of the states is −13.74 eV, and the next band begins 0.45 eV above that."]}, "run_times": {"this_property": ["Our DFT code, r²SCAN+rVV10 single point with density of states (24 atoms, 75 k-points, 324-point k-mesh for the density of states, spin-polarised): 15 min on 16 vCPUs (Intel Xeon)."]}}